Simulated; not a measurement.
{"formula": "LaSi2", "space_group": "I4_1/amd", "property": "the band gap in LAK, TASK, mTASK or HLE17, semilocal stand-ins for a hybrid", "method": {"name": "a meta-GGA made for gaps, starting from the crystal as relaxed in r²SCAN", "program": "VASP 6.6.1", "settings": {"functional": "LAK"}, "run_in": "LAK", "in_general": "Each meta-GGA is self-consistent on the ground state's structure and magnetic order, without spin–orbit coupling. In our tests against measured gaps, mean errors for s–p semiconductors and wide-gap insulators were: TASK +0.1 and −0.5 eV, mTASK +0.4 and +0.5, LAK −0.2 and −2.4, HLE17 −0.3 and −1.7, and r²SCAN −0.6 and −2.5. All were low for oxides with empty d shells, and TASK averaged −0.7 in oxides and fluorides. VASP gives the levels, and our own scripts find the band edges. Any check in GPAW calls Libxc through a wrapper of our own for LAK and HLE17, and makes some of its PAW files afresh."}, "values": {"band_gap_in_LAK_in_eV": 0, "excess_of_the_least_direct_gap_over_the_band_gap_in_LAK_in_eV": null}, "structure": {"origin_choice": 2, "cell": {"a": 4.381, "c": 13.667}, "sites": [["La", "4a", 0, 0.75, 0.125], ["Si", "8e", 0, 0.25, 0.2897]], "relaxed_in": "r²SCAN", "starting_structure": "a calculated one from the Materials Project"}, "notes_on_the_results": {"notes": ["Band gap in LAK, by VASP, on the structure that r²SCAN gave: none, so it is a metal.", "Band gap in r²SCAN itself, by our DFT code in the ground state: none, so it is a metal."]}, "run_times": {"this_calculation": ["VASP, LAK ground state and band-edge search (6 atoms, 200 k-points): 4.5 min on 16 vCPUs (AMD EPYC)."]}}